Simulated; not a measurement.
{"formula": "YZrIr4", "space_group": "F-43m", "property": "Bader charges", "method": {"name": "r²SCAN, with Bader's analysis of the density", "program": "our DFT code", "known_error": "In our tests on over 100 crystals, our DFT code's and VASP's mean charges of an element differed by 0.01 e in the median, and by about 0.3 e at most, in perchlorates, where our DFT code's match a calculation with all the electrons."}, "notes": ["A Bader charge is not an oxidation state: in a salt it's usually smaller, and in an alloy it also counts how the atoms share the space.", "Our own script averages the atoms' charges, and gives any maximum of the density on a bond between two like atoms of a non-metal or metalloid to those atoms.", "Electrons between the atoms, as in an electride, count as an atom's unless the density has a maximum there.", "The values leave out spin–orbit coupling."], "structure": {"cell": {"a": 7.46}, "sites": [["Y", "4a", 0, 0, 0], ["Zr", "4c", 0.25, 0.25, 0.25], ["Ir", "16e", 0.6251, 0.6251, 0.6251]], "relaxed_in": "r²SCAN", "starting_structure": "a calculated one from the Alexandria database"}, "values": {"mean_charges_e": {"Y": 1.72, "Zr": 1.73, "Ir": -0.86}, "mean_basin_volumes_Å3": {"Y": 13.5, "Zr": 14.0, "Ir": 19.1}}, "ground_state": {"method": "r²SCAN", "program": "our DFT code", "energy_above_hull_meV_per_atom": 81, "magnetic_order": "none"}, "run_times": {"this_property": ["Our DFT code, r²SCAN single point with Bader charges (6 atoms, 1,024 k-points): 19 s on 4 vCPUs (Intel Xeon)."]}}